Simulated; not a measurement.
{"formula": "LaPuCl6", "space_group": "P-6", "property": "band gap", "method": {"name": "HSE06, without phonons or spin–orbit coupling", "program": "dft", "known_error": "We have no test on such magnets, and in our tests on four magnetic dioxides of actinides HSE06 missed the measured gap by 0.3 eV on average."}, "notes": ["The least direct gap is taken within one spin.", "Spin–orbit coupling, which is left out, splits a partly filled f shell, and may change this gap markedly.", "The remaining notes are on the crystal's structure and ground state.", "A partly filled 5f shell has several states in r²SCAN, and a calculation can end in one that is up to 0.1 eV per atom above the lowest, with another gap and another ranking of the magnetic orders.", "r²SCAN puts the filled 5f levels of plutonium too high and the empty ones too low, so the real gap may be much wider than r²SCAN's, as it was by 1.5 to 2 eV in our tests of three dioxides.", "r²SCAN+rVV10 can choose the wrong magnetic order, or give one to a crystal that really has none."], "caution": "The crystal's structure or ground state is in some doubt; see the notes after the results.", "structure": {"cell": {"a": 7.397, "c": 4.321}, "sites": [["La", "1a", 0, 0, 0], ["Pu", "1d", "1/3", "2/3", 0.5], ["Cl", "3j", 0.0557, 0.4231, 0], ["Cl", "3k", 0.2834, 0.2525, 0.5]], "relaxed_in": "r²SCAN+rVV10", "starting_structure": "a calculated one from the Open Quantum Materials Database"}, "values": {"band_gap_eV": 3.29, "gap_type": "indirect", "valence_top_at": "M", "conduction_bottom_at": "L", "least_direct_gap_eV": 3.43, "least_direct_gap_at": "M", "band_gap_with_spin_orbit_eV": null}, "ground_state": {"method": "r²SCAN+rVV10", "program": "dft", "energy_above_hull_meV_per_atom": 3, "band_gap_eV": 0.79, "band_gap_with_spin_orbit_eV": 0.66, "magnetic_order": "ferromagnetic", "kind_of_order_is_decided_in_this_method": false}, "notes_on_the_results": {"notes": ["Both edges belong to the majority spin.", "HSE06 with spin–orbit coupling isn't set up here for magnets. The change that the coupling makes in r²SCAN+rVV10 would leave a gap of 3.16 eV, but what it does to this partly filled shell there needn't hold in HSE06.", "The remaining notes are on the crystal's structure and ground state.", "The ground state's moments on plutonium are the spins alone, without the orbital moments that spin–orbit coupling brings. The real moments on plutonium, and their order, may be quite different, or they may vanish.", "The magnetic order is undecided, since the lowest states are too close to rank with confidence.", "A distortion to a lower symmetry strains the crystal by up to 0.4% and shifts atoms by up to 0.03 Å, which is averaged out in the structure that is given.", "A run with spin–orbit coupling can settle in several states, so it was started both afresh and from the saved density of a run without the coupling. The start from the density gives the values with the coupling, since it ended 48 meV per Pu atom below the fresh start, which had a gap of 0.58 eV. These starts can't rule out a still lower state. Each run that read the density was on the DFT code, and its time includes a repeat of the run that saved it."]}, "run_times": {"this_property": ["HSE06 single point with band energies, 2 runs (8 atoms, 45 k-points, bands at 10 k-points, spin-polarised): 4.2 to 8.0 min each on 16 vCPUs (Intel Xeon).", "PBEsol+U single point, 2 runs (8 atoms, 12 k-points, spin-polarised): 15 to 24 s each on 4 vCPUs (Intel Xeon).", "PBEsol+U search for the lowest filling of the orbitals (8 atoms, 12 k-points, spin-polarised, light settings): 37 s on 4 vCPUs (Intel Xeon).", "Together these used 3.3 vCPU-hours."]}}